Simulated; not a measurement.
{"formula": "ZnS", "space_group": "P6_3mc", "property": "Raman spectrum", "method": {"name": "harmonic modes at Γ, from force constants, Born charges and Raman tensors by perturbation theory in r²SCAN, with Placzek's formula for a powder's areas at 532 nm and 300 K, off resonance", "program": "The DFT code, with our own scripts for the modes, their symmetries and their areas", "known_error": "In our tests on 40 insulators, half of 110 measured Raman lines were met within 1.4%, and nine in ten within 7%; the line of largest area was the one that is measured strongest in 8 of 10 crystals (whose spectra we took from memory), and no efficiency was set against a measured one."}, "notes": ["Strongest means of largest area. Widths aren't calculated, and a narrow line may stand taller.", "Only a few kinds of bond are examined in naming a mode's motion, so it may also stretch others.", "Polar modes are given at their transverse frequencies, with only the Raman area that is scattered within about 15 cm⁻¹ of those. Their longitudinal and oblique waves scatter at other frequencies, and are left out of the lines, the total and the shares.", "The remaining notes are on the crystal's structure and ground state.", "The gap in r²SCAN is typically 20 to 30% too narrow, by our tests."], "caution": "Some of these results are doubtful; see the notes after them.", "structure": {"cell": {"a": 3.811, "c": 62.244}, "sites": [["Zn", "2a", 0, 0, 0], ["Zn", "2a", 0, 0, 0.15], ["Zn", "2a", 0, 0, 0.2999], ["Zn", "2b", "1/3", "2/3", 0.05], ["Zn", "2b", "1/3", "2/3", 0.1999], ["Zn", "2b", "1/3", "2/3", 0.3499], ["Zn", "2b", "1/3", "2/3", 0.45], ["Zn", "2b", "1/3", "2/3", 0.6], ["Zn", "2b", "1/3", "2/3", 0.7499], ["Zn", "2b", "1/3", "2/3", 0.9], ["S", "2a", 0, 0, 0.0375], ["S", "2a", 0, 0, 0.1874], ["S", "2a", 0, 0, 0.3374], ["S", "2b", "1/3", "2/3", 0.0875], ["S", "2b", "1/3", "2/3", 0.2374], ["S", "2b", "1/3", "2/3", 0.3874], ["S", "2b", "1/3", "2/3", 0.4875], ["S", "2b", "1/3", "2/3", 0.6375], ["S", "2b", "1/3", "2/3", 0.7874], ["S", "2b", "1/3", "2/3", 0.9375]], "relaxed_in": "r²SCAN", "starting_structure": "a calculated one from the Materials Project"}, "values": {"lines_allowed_by_symmetry": 58, "strongest_line_cm-1": 273, "strongest_line_percent_of_area": 40, "strongest_line_efficiency_1e-9_per_cm_per_sr": 15, "total_efficiency_1e-9_per_cm_per_sr": 36, "lines": [{"frequency_cm-1": 14, "symmetry": "E2", "area_percent_of_strongest": null, "kinetic_energy_and_motion": "Zn 67%, S 33%"}, {"frequency_cm-1": 15, "symmetry": "E2", "area_percent_of_strongest": null, "kinetic_energy_and_motion": "Zn 67%, S 33%"}, {"frequency_cm-1": 28, "symmetry": "E1", "area_percent_of_strongest": null, "kinetic_energy_and_motion": "Zn 68%, S 32%"}, {"frequency_cm-1": 28, "symmetry": "E1", "area_percent_of_strongest": null, "kinetic_energy_and_motion": "Zn 68%, S 32%"}, {"frequency_cm-1": 40, "symmetry": "E2", "area_percent_of_strongest": null, "kinetic_energy_and_motion": "Zn 70%, S 30%"}, {"frequency_cm-1": 40, "symmetry": "E2", "area_percent_of_strongest": null, "kinetic_energy_and_motion": "Zn 70%, S 30%"}, {"frequency_cm-1": 50, "symmetry": "E1", "area_percent_of_strongest": null, "kinetic_energy_and_motion": "Zn 71%, S 29%"}, {"frequency_cm-1": 50, "symmetry": "E1", "area_percent_of_strongest": null, "kinetic_energy_and_motion": "Zn 71%, S 29%"}, {"frequency_cm-1": 57, "symmetry": "E2", "area_percent_of_strongest": "<1", "kinetic_energy_and_motion": "Zn 72%, S 28%"}, {"frequency_cm-1": 58, "symmetry": "E2", "area_percent_of_strongest": 1, "kinetic_energy_and_motion": "Zn 72%, S 28%"}, {"frequency_cm-1": 62, "symmetry": "A1", "area_percent_of_strongest": "<1", "kinetic_energy_and_motion": "Zn 69%, S 31%"}, {"frequency_cm-1": 63, "symmetry": "A1", "area_percent_of_strongest": "<1", "kinetic_energy_and_motion": "Zn 69%, S 31%"}, {"frequency_cm-1": 63, "symmetry": "E1", "area_percent_of_strongest": "<1", "kinetic_energy_and_motion": "Zn 74%, S 26%"}, {"frequency_cm-1": 63, "symmetry": "E1", "area_percent_of_strongest": "<1", "kinetic_energy_and_motion": "Zn 74%, S 26%"}, {"frequency_cm-1": 67, "symmetry": "E2", "area_percent_of_strongest": "<1", "kinetic_energy_and_motion": "Zn 74%, S 26%"}, {"frequency_cm-1": 68, "symmetry": "E2", "area_percent_of_strongest": "<1", "kinetic_energy_and_motion": "Zn 74%, S 26%"}, {"frequency_cm-1": 70, "symmetry": "E1", "area_percent_of_strongest": "<1", "kinetic_energy_and_motion": "Zn 75%, S 25%"}, {"frequency_cm-1": 70, "symmetry": "E1", "area_percent_of_strongest": "<1", "kinetic_energy_and_motion": "Zn 75%, S 25%"}, {"frequency_cm-1": 72, "symmetry": "E2", "area_percent_of_strongest": "<1", "kinetic_energy_and_motion": "Zn 76%, S 24%"}, {"frequency_cm-1": 72, "symmetry": "E2", "area_percent_of_strongest": "<1", "kinetic_energy_and_motion": "Zn 76%, S 24%"}, {"frequency_cm-1": 72, "symmetry": "E1", "area_percent_of_strongest": "<1", "kinetic_energy_and_motion": "Zn 76%, S 24%"}, {"frequency_cm-1": 118, "symmetry": "A1", "area_percent_of_strongest": "<1", "kinetic_energy_and_motion": "Zn 75%, S 25%"}, {"frequency_cm-1": 119, "symmetry": "A1", "area_percent_of_strongest": "<1", "kinetic_energy_and_motion": "Zn 75%, S 25%"}, {"frequency_cm-1": 161, "symmetry": "A1", "area_percent_of_strongest": "<1", "kinetic_energy_and_motion": "Zn 84%, S 16%"}, {"frequency_cm-1": 162, "symmetry": "A1", "area_percent_of_strongest": "<1", "kinetic_energy_and_motion": "Zn 84%, S 16%"}, {"frequency_cm-1": 188, "symmetry": "A1", "area_percent_of_strongest": "<1", "kinetic_energy_and_motion": "Zn 93%"}, {"frequency_cm-1": 188, "symmetry": "A1", "area_percent_of_strongest": "<1", "kinetic_energy_and_motion": "Zn 93%"}, {"frequency_cm-1": 196, "symmetry": "A1", "area_percent_of_strongest": "<1", "kinetic_energy_and_motion": "Zn 97%"}, {"frequency_cm-1": 273, "symmetry": "A1", "area_percent_of_strongest": 58, "kinetic_energy_and_motion": "S 67%, Zn 33%; stretches Zn–S"}, {"frequency_cm-1": 273, "symmetry": "E1", "area_percent_of_strongest": 55, "kinetic_energy_and_motion": "S 67%, Zn 33%; stretches Zn–S"}, {"frequency_cm-1": 273, "symmetry": "E2", "area_percent_of_strongest": 100, "kinetic_energy_and_motion": "S 67%, Zn 33%; stretches Zn–S"}, {"frequency_cm-1": 274, "symmetry": "E2", "area_percent_of_strongest": 10, "kinetic_energy_and_motion": "S 67%, Zn 33%; stretches Zn–S"}, {"frequency_cm-1": 274, "symmetry": "E1", "area_percent_of_strongest": "<1", "kinetic_energy_and_motion": "S 68%, Zn 32%; stretches Zn–S"}, {"frequency_cm-1": 275, "symmetry": "E1", "area_percent_of_strongest": "<1", "kinetic_energy_and_motion": "S 68%, Zn 32%; stretches Zn–S"}, {"frequency_cm-1": 276, "symmetry": "E2", "area_percent_of_strongest": 8, "kinetic_energy_and_motion": "S 70%, Zn 30%; stretches Zn–S"}, {"frequency_cm-1": 277, "symmetry": "E2", "area_percent_of_strongest": "<1", "kinetic_energy_and_motion": "S 70%, Zn 30%; stretches Zn–S"}, {"frequency_cm-1": 278, "symmetry": "E1", "area_percent_of_strongest": "<1", "kinetic_energy_and_motion": "S 71%, Zn 29%; stretches Zn–S"}, {"frequency_cm-1": 279, "symmetry": "E1", "area_percent_of_strongest": "<1", "kinetic_energy_and_motion": "S 71%, Zn 29%; stretches Zn–S"}, {"frequency_cm-1": 280, "symmetry": "E2", "area_percent_of_strongest": 2, "kinetic_energy_and_motion": "S 72%, Zn 28%; stretches Zn–S"}, {"frequency_cm-1": 281, "symmetry": "E2", "area_percent_of_strongest": "<1", "kinetic_energy_and_motion": "S 72%, Zn 28%; stretches Zn–S"}, {"frequency_cm-1": 282, "symmetry": "E1", "area_percent_of_strongest": "<1", "kinetic_energy_and_motion": "S 73%, Zn 27%; stretches Zn–S"}, {"frequency_cm-1": 284, "symmetry": "E1", "area_percent_of_strongest": "<1", "kinetic_energy_and_motion": "S 74%, Zn 26%; stretches Zn–S"}, {"frequency_cm-1": 284, "symmetry": "E2", "area_percent_of_strongest": "<1", "kinetic_energy_and_motion": "S 74%, Zn 26%; stretches Zn–S"}, {"frequency_cm-1": 286, "symmetry": "E2", "area_percent_of_strongest": "<1", "kinetic_energy_and_motion": "S 75%, Zn 25%; stretches Zn–S"}, {"frequency_cm-1": 286, "symmetry": "E1", "area_percent_of_strongest": "<1", "kinetic_energy_and_motion": "S 75%, Zn 25%; stretches Zn–S"}, {"frequency_cm-1": 287, "symmetry": "E1", "area_percent_of_strongest": "<1", "kinetic_energy_and_motion": "S 75%, Zn 25%; stretches Zn–S"}, {"frequency_cm-1": 287, "symmetry": "E2", "area_percent_of_strongest": "<1", "kinetic_energy_and_motion": "S 75%, Zn 25%; stretches Zn–S"}, {"frequency_cm-1": 288, "symmetry": "E2", "area_percent_of_strongest": "<1", "kinetic_energy_and_motion": "S 76%, Zn 24%; stretches Zn–S"}, {"frequency_cm-1": 288, "symmetry": "E1", "area_percent_of_strongest": "<1", "kinetic_energy_and_motion": "S 76%, Zn 24%; stretches Zn–S"}, {"frequency_cm-1": 338, "symmetry": "A1", "area_percent_of_strongest": "<1", "kinetic_energy_and_motion": "S 96%; stretches Zn–S"}, {"frequency_cm-1": 338, "symmetry": "A1", "area_percent_of_strongest": "<1", "kinetic_energy_and_motion": "S 93%; stretches Zn–S"}, {"frequency_cm-1": 338, "symmetry": "A1", "area_percent_of_strongest": 2, "kinetic_energy_and_motion": "S 93%; stretches Zn–S"}, {"frequency_cm-1": 339, "symmetry": "A1", "area_percent_of_strongest": "<1", "kinetic_energy_and_motion": "S 84%, Zn 16%; stretches Zn–S"}, {"frequency_cm-1": 339, "symmetry": "A1", "area_percent_of_strongest": "<1", "kinetic_energy_and_motion": "S 85%, Zn 15%; stretches Zn–S"}, {"frequency_cm-1": 340, "symmetry": "A1", "area_percent_of_strongest": "<1", "kinetic_energy_and_motion": "S 75%, Zn 25%; stretches Zn–S"}, {"frequency_cm-1": 340, "symmetry": "A1", "area_percent_of_strongest": "<1", "kinetic_energy_and_motion": "S 75%, Zn 25%; stretches Zn–S"}, {"frequency_cm-1": 342, "symmetry": "A1", "area_percent_of_strongest": "<1", "kinetic_energy_and_motion": "S 69%, Zn 31%; stretches Zn–S"}, {"frequency_cm-1": 342, "symmetry": "A1", "area_percent_of_strongest": 3, "kinetic_energy_and_motion": "S 70%, Zn 30%; stretches Zn–S"}], "optical_modes_by_where_symmetry_allows_them": {"Raman": "20E2", "Raman and infrared": "19A1 + 19E1", "neither Raman nor infrared": "20B1"}, "mean_electronic_permittivity": 5.43}, "measured": ["Measured on ZnS (ZnS type): electronic permittivity 5.07.", "Measured on ZnS (zincblende, F-43m): electronic permittivity 5.07.", "Measured on ZnS (zincblende, F-43m): electronic permittivity 5."], "ground_state": {"method": "r²SCAN", "program": "dft", "energy_above_hull_meV_per_atom": 0, "magnetic_order": "none"}, "notes_on_the_results": {"notes": ["Its lines under 50 cm⁻¹ aren't counted among the strongest, in the shares or in the efficiencies. They lie close to the laser's own line, and their areas go nearly as the inverse square of an unsure frequency. As calculated, and in percent of the strongest line above 50 cm⁻¹, those areas are 1 at 14, 39 at 15, under 1 at 28, under 1 at 28, under 1 at 40, 4 at 40, under 1 at 50 and under 1 at 50 cm⁻¹.", "A spectrum might not resolve the strongest and the lines at 273.1, 273.2, 273.7, 274.4 and 274.9 cm⁻¹. As one line, they would have an efficiency of 32.5 × 10⁻⁹ per cm and steradian, but only vibrations that symmetry makes equal count as one line here.", "With a least direct gap of only 2.71 eV in r²SCAN, the Raman strengths are rough, and in our test a gap of 1.2 eV gave ZnO the wrong strongest line. They grow fast as a gap narrows, so any error in the gap shows in them, and a laser of 2.33 eV that is near the real gap, or above it, gives other strengths, by resonance.", "The lowest frequency is too near zero to tell whether the crystal would distort, since for such a vibration a real one under 20 cm⁻¹ can't be told from an imaginary one.", "In its harmonic spectrum, by frozen waves, a mode at Γ or on the zone's boundary is too soft, beside the calculation's noise, to be sure of its frequency or that it's real."]}, "run_times": {"this_property": ["r²SCAN DFPT Γ-point phonons, permittivity and Born charges with their ground state (40 atoms, 49 k-points, further k-points of its own for the field's response): 12 min on 16 vCPUs (AMD EPYC).", "r²SCAN DFPT Raman tensors and χ⁽²⁾ with their ground state (40 atoms, 36 k-points, 121-point k-mesh for the density and further k-points of its own for the field's response): 15 min on 16 vCPUs (AMD EPYC).", "Together these used 7.3 vCPU-hours."]}}